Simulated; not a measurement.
{"formula": "AcSbOSe2", "space_group": "P4/nmm", "property": "band gap", "method": {"name": "HSE06, without phonons or spin–orbit coupling, but for the values that name the coupling", "program": "dft", "known_error": "In our tests on 27 semiconductors to which it gave under 1 eV, HSE06 missed the measured gap by 0.2 eV on average."}, "notes": ["HSE06's band edges were sought on its k-mesh, at points where the ground state's bands lie at or near their edges, and where its own levels pointed to a narrower gap. So a place that symmetry doesn't fix is usually taken from those bands, and is only rough.", "The change that spin–orbit coupling makes to the gap is from HSE06 made self-consistent with it.", "The gap with the coupling is the one to compare with measurement.", "In our tests on 16 gaps under 4 eV, HSE06 with the coupling was 0.2 eV narrower than measured on average, and it can be 1 eV narrower in an ionic crystal.", "Coordinates of k are in the reciprocal axes of the conventional cell."], "caution": "Some of these results are doubtful; see the notes after them.", "structure": {"origin_choice": 2, "cell": {"a": 4.153, "c": 14.542}, "sites": [["Ac", "2c", 0.25, 0.25, 0.0905], ["Sb", "2c", 0.25, 0.25, 0.6279], ["O", "2a", 0.75, 0.25, 0], ["Se", "2c", 0.25, 0.25, 0.3911], ["Se", "2c", 0.25, 0.25, 0.8015]], "relaxed_in": "r²SCAN+rVV10", "starting_structure": "a calculated one from the Alexandria database"}, "values": {"band_gap_eV": 0.25, "gap_type": "direct", "valence_top_at": "near k = (0.48, 0, 0.01)", "conduction_bottom_at": "near k = (0.48, 0, 0.01)", "least_direct_gap_eV": 0.25, "band_gap_with_spin_orbit_eV": 0.12, "least_direct_gap_with_spin_orbit_eV": 0.12}, "ground_state": {"method": "r²SCAN+rVV10", "program": "dft", "energy_above_hull_meV_per_atom": 0, "band_gap_eV": 0.12, "band_gap_with_spin_orbit_eV": 0.0, "magnetic_order": "none"}, "notes_on_the_results": {"notes": ["In so narrow a gap the coupling may have inverted the bands, which this calculation doesn't check."]}, "run_times": {"this_property": ["HSE06 single point with band energies, 4 runs (10 atoms, 98 k-points): from 43 s (bands at 4 k-points) to 58 s (bands at 17 k-points) on 32 vCPUs (Intel Xeon), summing to 3.3 min.", "HSE06 single point with band energies, 4 runs (10 atoms, 36 k-points): from 33 s (bands at 3 k-points) to 58 s (bands at 11 k-points) on 16 vCPUs (Intel Xeon), summing to 3.0 min.", "HSE06+SOC single point with band energies, 4 runs (10 atoms, 36 k-points): from 12 min (bands at 1 k-point) to 54 min (bands at 11 k-points) on 32 vCPUs (Intel Xeon), summing to 2.6 h.", "Together these used 87 vCPU-hours."]}}